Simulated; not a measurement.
{"formula": "Ce6Mg23Si", "space_group": "Fm-3m", "property": "electric field gradients and quadrupole couplings", "method": {"name": "r²SCAN", "program": "dft", "known_error": "In our tests on 74 crystals, none a known magnet or with a U, 83 quadrupole couplings lay typically 10% from the measured ones, but small ones can be far off, and in four salts with nearly degenerate d orbitals Fe's Mössbauer splittings were mostly 1.6 to 3 times too large."}, "notes": ["The gradients are for atoms at rest. Vzz is the tensor's principal value of largest size. A coupling is the size of eQVzz/h, for the isotope's tabulated quadrupole moment Q (Stone, IAEA, INDC(NDS)-0833, 2021). A site's number counts its element's sites in the structure's order.", "Spin–orbit coupling is left out, which can move the gradients at and beside Ce. In our tests it moved some heavy elements' by next to nothing, and Bi's in Bi₂Se₃ by over half.", "The gradients are those of the magnetic state, whose order, uneven filling of the orbitals or slight distortion can give a site a gradient or an asymmetry that the structure's symmetry forbids. Where it makes a site's atoms differ, the largest is given. An NQR line leaves out the hyperfine field of that order, which would split it.", "The remaining notes are on the crystal's structure and ground state.", "r²SCAN leaves the 4f electron of trivalent Ce at the Fermi level, which can make an insulator a metal. A partly filled 4f shell has several states in r²SCAN, and a calculation can end in one that is up to 0.1 eV per atom above the lowest.", "r²SCAN can give a metal moments that are too large, or that the real one lacks, and can choose the wrong order."], "caution": "Some of these results are doubtful; see the notes after them.", "structure": {"cell": {"a": 14.574}, "sites": [["Ce", "24e", 0.2962, 0, 0], ["Mg", "4a", 0, 0, 0], ["Mg", "24d", 0, 0.25, 0.25], ["Mg", "32f", 0.122, 0.122, 0.122], ["Mg", "32f", 0.3284, 0.3284, 0.3284], ["Si", "4b", 0.5, 0.5, 0.5]], "relaxed_in": "r²SCAN", "starting_structure": "a measured one from the Crystallography Open Database"}, "values": {"sites": {"Ce": {"Vzz_1e21_V_per_m2": null}, "Mg1": {"Vzz_1e21_V_per_m2": 0.0}, "Mg2": {"Vzz_1e21_V_per_m2": -0.55, "asymmetry": 0.34, "Vzz_axis": "along ⟨110⟩", "isotope": "25Mg", "quadrupole_coupling_size_MHz": 2.64, "highest_NQR_line_MHz": 0.773}, "Mg3": {"Vzz_1e21_V_per_m2": -0.22, "asymmetry": 0.0, "Vzz_axis": "along ⟨111⟩ (towards a neighbouring Mg)", "isotope": "25Mg", "quadrupole_coupling_size_MHz": 1.04, "highest_NQR_line_MHz": 0.312}, "Mg4": {"Vzz_1e21_V_per_m2": 0.07, "asymmetry": 0.0, "Vzz_axis": "along ⟨111⟩", "isotope": "25Mg", "quadrupole_coupling_size_MHz": 0.342, "highest_NQR_line_MHz": 0.103}, "Si": {"Vzz_1e21_V_per_m2": 0.0}}}, "ground_state": {"method": "r²SCAN", "program": "dft", "energy_above_hull_meV_per_atom": 0, "magnetic_order": "ferromagnetic", "kind_of_order_is_decided_in_this_method": false}, "notes_on_the_results": {"notes": ["In 10²¹ V/m², Vzz comes out as −0.91 (asymmetry 0.00) at Ce. That isn't given as a value, since the f shell may be partly filled, and this calculation can't be relied on for which of its orbitals are filled.", "At Mg4, a coarser mesh of k-points changes the gradient by 10%.", "The remaining notes are on the crystal's structure and ground state.", "The magnetic order is undecided, since the lowest states are too close to rank with confidence."]}, "run_times": {"this_property": ["r²SCAN single point with electric field gradients, 2 runs (30 atoms, spin-polarised): 78 s (4×4×4 k-mesh) and 2.0 min (5×5×5 k-mesh) on 16 vCPUs (AMD EPYC)."]}}